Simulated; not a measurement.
{"formula": "Sc4Ru3Ir", "space_group": "I4/mmm", "property": "plasma frequency and Fermi velocity", "method": {"name": "r²SCAN", "program": "The DFT code and BoltzTraP2 26.3.1", "known_error": "In our tests on 28 metals, its plasma frequencies missed the measured ones by 13% in the median and were mostly too high, most of all in the magnets Fe and FeSn, at 1.7 and 2.6 times the measured."}, "notes": ["BoltzTraP2 interpolated the bands from 957 irreducible k-points. The sums over the Fermi surface are at 300 K, without spin–orbit coupling. The plasma frequency is Drude's, unscreened. All electrons are taken to have one mean free path λ, which isn't calculated. Correlations that make electrons heavier are left out."], "values": {"plasma_frequency_eV": 6.72, "rms_fermi_velocity_1e5_m_per_s": 7.05, "resistivity_times_mean_free_path_1e-16_ohm_m2": 8.17, "lowest_plasma_frequency_eV": 6.54, "highest_plasma_frequency_eV": 6.81, "resistivity_times_mean_free_path_along_best_axis_1e-16_ohm_m2": 7.92, "resistivity_times_mean_free_path_along_worst_axis_1e-16_ohm_m2": 8.72}, "structure": {"cell": {"a": 4.517, "c": 12.799}, "sites": [["Sc", "8g", 0, 0.5, 0.126], ["Ru", "2a", 0, 0, 0], ["Ru", "4e", 0, 0, 0.2497], ["Ir", "2b", 0, 0, 0.5]], "relaxed_in": "r²SCAN", "starting_structure": "a calculated one from the Alexandria database"}, "ground_state": {"method": "r²SCAN", "program": "dft", "energy_above_hull_meV_per_atom": 0, "magnetic_order": "none"}, "notes_on_the_results": {"notes": ["The plasma frequency is 6.81 eV in the ab plane and 6.54 along c, with a root mean square of 6.72. On their own k-mesh, these sums have 0.57 states per eV and atom at the Fermi level.", "The resistivity times λ is 7.92 × 10⁻¹⁶ Ω m² in the ab plane and 8.72 along c, with a harmonic mean of 8.17."]}, "run_times": {"this_property": ["r²SCAN single point with band energies, 2 runs (8 atoms, 400 k-points): 15 s (bands at 65 k-points) and 22 s (bands at 161 k-points) on 4 vCPUs (AMD EPYC).", "r²SCAN single point with band energies, 5 runs (8 atoms, 400 k-points): from 11 s (bands at 338 k-points) to 19 s (bands at 957 k-points) on 16 vCPUs (AMD EPYC), summing to 68 s.", "BoltzTraP2, band interpolation and Boltzmann transport, 4 runs (8 atoms, 7 bands): from 9 s (161 irreducible k-points) to 11 s (957 irreducible k-points) on 4 vCPUs (AMD EPYC), summing to 39 s.", "Together these used 23 vCPU-minutes."]}}